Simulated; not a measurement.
{"formula": "Sc3InB4", "space_group": "Pmmm", "property": "plasma frequency and Fermi velocity", "method": {"name": "r²SCAN", "program": "The DFT code and BoltzTraP2 26.3.1", "known_error": "In our tests on 28 metals, its plasma frequencies missed the measured ones by 13% in the median and were mostly too high, most of all in the magnets Fe and FeSn, at 1.7 and 2.6 times the measured."}, "notes": ["BoltzTraP2 interpolated the bands from 336 irreducible k-points. The sums over the Fermi surface are at 300 K, without spin–orbit coupling. The plasma frequency is Drude's, unscreened. All electrons are taken to have one mean free path λ, which isn't calculated. Correlations that make electrons heavier are left out."], "structure": {"cell": {"a": 3.17, "b": 3.57, "c": 9.108}, "sites": [["Sc", "1a", 0, 0, 0], ["Sc", "2s", 0.5, 0, 0.2936], ["In", "1g", 0, 0.5, 0.5], ["B", "2r", 0, 0.5, 0.1915], ["B", "2t", 0.5, 0.5, 0.1005]], "relaxed_in": "r²SCAN", "starting_structure": "a calculated one from the Open Quantum Materials Database"}, "values": {"plasma_frequency_eV": 3.99, "rms_fermi_velocity_1e5_m_per_s": 4.59, "resistivity_times_mean_free_path_1e-16_ohm_m2": 15.7, "lowest_plasma_frequency_eV": 3.39, "highest_plasma_frequency_eV": 4.82, "resistivity_times_mean_free_path_along_best_axis_1e-16_ohm_m2": 10.4, "resistivity_times_mean_free_path_along_worst_axis_1e-16_ohm_m2": 21.9}, "ground_state": {"method": "r²SCAN", "program": "dft", "energy_above_hull_meV_per_atom": 80, "magnetic_order": "none"}, "notes_on_the_results": {"notes": ["The plasma frequency is 4.82 eV along a, 3.61 along c and 3.39 along b, with a root mean square of 3.99. On their own k-mesh, these sums have 0.37 states per eV and atom at the Fermi level.", "The resistivity times λ is 10.4 × 10⁻¹⁶ Ω m² along a, 20.1 along b and 21.9 along c, with a harmonic mean of 15.7."]}, "run_times": {"this_property": ["r²SCAN single point with band energies (8 atoms, 432 k-points, bands at 138 k-points): 19 s on 4 vCPUs (Intel Xeon).", "r²SCAN single point with band energies, 2 runs (8 atoms, 432 k-points): 6 s (bands at 336 k-points) and 7 s (bands at 320 k-points) on 16 vCPUs (AMD EPYC).", "BoltzTraP2, band interpolation and Boltzmann transport, 2 runs (8 atoms, 5 bands): 5 s (138 irreducible k-points) and 5 s (336 irreducible k-points) on 4 vCPUs (AMD EPYC).", "Together these used 5.4 vCPU-minutes."]}}